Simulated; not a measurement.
{"formula": "ScGa3N4", "space_group": "Cm", "property": "band gap", "method": {"name": "HSE06, without phonons or spin–orbit coupling, but for the values that name the coupling", "program": "dft", "known_error": "In our tests on 150 semiconductors to which it gave 1 to 4 eV, HSE06 missed the measured gap by 0.3 eV on average, and was up to about 1 eV too narrow in ionic ones."}, "notes": ["Coordinates of k are in the reciprocal axes of the conventional cell."], "structure": {"cell": {"a": 11.922, "b": 3.263, "c": 5.664, "beta": 118.33}, "sites": [["Sc", "2a", 0, 0, 0], ["Ga", "2a", 0.2433, 0, 0.9038], ["Ga", "2a", 0.4974, 0, 0.4916], ["Ga", "2a", 0.7493, 0, 0.4161], ["N", "2a", 0.057, 0, 0.7067], ["N", "2a", 0.3067, 0, 0.3015], ["N", "2a", 0.5645, 0, 0.242], ["N", "2a", 0.8014, 0, 0.8011]], "relaxed_in": "r²SCAN", "starting_structure": "an ordered model of a disordered alloy, made by putting other elements into a structure from the Materials Project or the Crystallography Open Database and relaxing it with the learned potential PET-OMat"}, "values": {"band_gap_eV": 3.39, "gap_type": "indirect", "valence_top_at": "zone-boundary point k = (0, 0, 0.5)", "conduction_bottom_at": "Γ", "least_direct_gap_eV": 3.44, "least_direct_gap_at": "Γ", "band_gap_with_spin_orbit_eV": 3.39}, "ground_state": {"method": "r²SCAN", "program": "dft", "energy_above_hull_meV_per_atom": 135, "band_gap_eV": 2.58, "magnetic_order": "none"}, "notes_on_the_results": {"notes": ["Spin–orbit coupling doesn't change the gap in r²SCAN on this structure, and so is taken not to change HSE06's."]}, "run_times": {"this_property": ["HSE06 single point with band energies (8 atoms, 108 k-points, bands at 4 k-points): 17 s on 16 vCPUs (AMD EPYC).", "r²SCAN+SOC single point with band energies (8 atoms, 96 k-points, with a search for the band edges over many further k-points): 11 s on 16 vCPUs (AMD EPYC).", "Together these used 7.5 vCPU-minutes.", "Of these, the runs added for a study of the band edges with spin–orbit coupling (methods run: r²SCAN+SOC) used 2.9 vCPU-minutes.", "A calculation may also rest on runs that weren't added for it."]}}